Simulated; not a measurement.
{"formula": "Y3NpS4", "space_group": "R-3m", "property": "relaxed structure and formation energy", "method": {"name": "r²SCAN", "program": "dft", "known_error": "On compounds of Pa to Cm in our tests, with or without rVV10, it missed over 50 measured formation enthalpies by 0.07 to 0.08 eV per atom and 147 volumes by 2.2% on average."}, "notes": ["A learned potential took the relaxation's first steps, and DFT finished it. No distortion of lower symmetry was looked for, except any that an order of spins or orbitals brings, so the crystal may be unstable against one.", "The values with spin–orbit coupling rest on a further run, with no atom moved and the spins started along c. All the others leave it out. With Pa to Cm we haven't tested the coupling's effect on the formation energy against measurement, and it can differ much between functionals and between programs.", "The hull is built from a list of measured and predicted phases of these elements, in the same method. Most of those were relaxed by a learned potential and then loosely by DFT, which in a few left the potential's cell as it was.", "In our tests the cohesive energies of 22 transition metals missed by 0.4 eV per atom on average, and a compound carries its elements' errors in proportion.", "In our tests the cohesive energies of Th to Cm missed by up to 1 eV per atom.", "The states at the Fermi level are averaged over about 0.1 eV.", "A label such as Y1 counts that element's sites, in the structure's order.", "The formation energy is relative to hcp Y (ferromagnetic in r²SCAN, unlike the real metal; the moments lower that metal by about 40 meV per Y atom), α-Np and orthorhombic S₈.", "Our list of phases has no other structure of this formula, so none was compared.", "A partly filled 5f shell has several states in r²SCAN, and a calculation can end in one that is up to 0.1 eV per atom above the lowest, with another gap and another ranking of the magnetic orders. In our tests, r²SCAN's volumes for metals with moments on uranium, plutonium or americium ran from 6% too small to 15% too large.", "The moments on neptunium are the spins alone, without the orbital moment, which opposes the spin and is usually as large or larger. The real moments on neptunium, and their order, may be quite different, and in many such metals they vanish.", "Neptunium has no stable isotope, so this crystal is radioactive.", "DFT can miss strong correlation in the 5f bands of neptunium, so the real states at the Fermi level may be quite different.", "r²SCAN can give a metal moments that are too large, or that the real one lacks, and can choose the wrong order."], "structure": {"cell": {"a": 3.916, "c": 38.75}, "sites": [["Y", "3a", 0, 0, 0], ["Y", "6c", 0, 0, 0.2501], ["Np", "3b", 0, 0, 0.5], ["S", "6c", 0, 0, 0.123], ["S", "6c", 0, 0, 0.3745]], "relaxed_in": "r²SCAN", "before_relaxation": {"source": "a calculated one from the Alexandria database", "space_group": "R-3m", "cell": {"a": 3.922, "c": 38.165}, "sites": [["Y", "3a", 0, 0, 0], ["Y", "6c", 0, 0, 0.2485], ["Np", "3b", 0, 0, 0.5], ["S", "6c", 0, 0, 0.1256], ["S", "6c", 0, 0, 0.3752]]}}, "values": {"formation_energy_eV_per_atom": -2.22, "energy_above_hull_meV_per_atom": 0, "cohesive_energy_eV_per_atom": 5.79, "band_gap_eV": 0.0, "states_at_fermi_level_per_eV_per_atom": 0.49, "unenhanced_sommerfeld_coefficient_mJ_per_K2_per_mol_of_atoms": 1.15, "density_g_per_cm3": 6.12, "volume_Å3_per_atom": 21.44, "magnetic_order": "ferromagnetic", "kind_of_order_is_decided_in_this_method": true, "net_moment_μB_per_formula_unit": 4.33, "formation_energy_with_spin_orbit_eV_per_atom": -2.195, "band_gap_with_spin_orbit_eV": 0.0, "states_at_fermi_level_with_spin_orbit_per_eV_per_atom": 0.47, "dimensions_of_bonding": 3, "is_polar": false, "nearest_neighbours_Å": {"Y–S": 2.74, "Np–S": 2.82}, "neighbours": {"Y1": "6 S at 2.77 Å [YS₆ octahedron]", "Y2": "6 S (3 at 2.74 and 3 at 2.79 Å) [YS₆ octahedron]", "Np": "6 S at 2.82 Å [NpS₆ octahedron]", "S1": "3 Y at 2.74 Å and 3 Np at 2.82 Å", "S2": "6 Y (3 at 2.77 and 3 at 2.79 Å)"}, "shortest_distances_of_other_pairs_Å": {"Y–Y": 3.92, "Np–Np": 3.92, "Y–Np": 3.95}, "lowest_mixture_of_other_formulas": [{"formula": "Y4NpS5", "space_group": "I4/mmm", "share_of_atoms": 0.833, "formation_energy_eV_per_atom": -2.226, "structure_is_from": "Alexandria"}, {"formula": "YNpS2", "space_group": "R-3m", "share_of_atoms": 0.167, "formation_energy_eV_per_atom": -2.17, "structure_is_by_analogy": true}], "energy_above_that_mixture_meV_per_atom": -3}, "notes_on_the_results": {"notes": ["Through its 6 S, Y1 shares edges with 12 Y, and corners with 6 Y (Y–S–Y 179°). Through its 6 S, Y2 shares edges with 9 Y and 3 Np, and corners with 3 Y (Y–S–Y 179°) and 3 Np. Through its 6 S, Np shares edges with 6 Y and 6 Np, and corners with 6 Y.", "The relaxed crystal is itself among the listed phases, one from Alexandria."]}, "run_times": {"relaxation_and_ground_state": ["The learned potential PET-OMat, first guess at the structure, which DFT may not use (8 atoms): 8 s on 4 vCPUs (Intel Xeon).", "r²SCAN single point, 11 runs (8 atoms, spin-polarised): from 40 s (100 k-points) to 97 s (512 k-points, light settings) on 4 vCPUs (Intel Xeon), summing to 12 min.", "r²SCAN single point, 12 runs (spin-polarised): from 31 s (8 atoms, 675 k-points) to 3.0 min (32 atoms, 196 k-points) on 16 vCPUs (Intel Xeon), summing to 18 min.", "r²SCAN relaxation, 7 runs (spin-polarised): from 59 s (8 atoms, 256 k-points, 6 steps) to 5.7 min (32 atoms, 196 k-points, 4 steps) on 16 vCPUs (Intel Xeon), summing to 20 min.", "r²SCAN single point with band energies (8 atoms, 784 k-points, bands at 140 k-points, spin-polarised): 39 s on 16 vCPUs (Intel Xeon).", "r²SCAN single point with density of states (8 atoms, 121 k-points, 968-point k-mesh for the density of states, spin-polarised): 11 s on 16 vCPUs (Intel Xeon).", "r²SCAN+SOC single point with density of states (8 atoms, 121 k-points, 968-point k-mesh for the density of states): 71 s on 16 vCPUs (Intel Xeon).", "Together these used 11 vCPU-hours."]}}